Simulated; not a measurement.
{"formula": "LaCuNb2O7Cl", "space_group": "Pbam", "property": "relaxed structure and formation energy", "method": {"name": "r²SCAN", "program": "dft", "known_error": "On oxides and halides in our tests, it missed measured formation enthalpies by 0.07 eV per atom and volumes by 1% on average. Its competing phases and elements may have used any of our builds. Put on one zero, their energies agreed within 0.13 meV per atom in nine of ten, but about one magnetic run in fifty ended in another state."}, "notes": ["A learned potential took the relaxation's first steps, and DFT finished it. No distortion of lower symmetry was looked for, except any that an order of spins or orbitals brings, so the crystal may be unstable against one.", "The hull is built from a list of measured and predicted phases of these elements, in the same method. Most of those were relaxed by a learned potential and then loosely by DFT, which in a few left the potential's cell as it was.", "In our tests the cohesive energies of 22 transition metals missed by 0.4 eV per atom on average, and a compound carries its elements' errors in proportion.", "A label such as O1 counts that element's sites, in the structure's order.", "The relaxed crystal is itself among the listed phases, one from the Materials Project.", "Its gap is called direct or indirect in the zone of the magnetic cell, which is twice as large as the crystal's primitive cell and folds its bands.", "r²SCAN can choose the wrong magnetic order, or give one to a crystal that really has none."], "caution": "Some of these results are doubtful; see the notes after them.", "structure": {"cell": {"a": 7.764, "b": 7.778, "c": 11.745}, "sites": [["La", "4g", 0, 0.2399, 0], ["Cu", "4h", 0.2312, 0.4942, 0.5], ["Nb", "8i", 0.248, 0.5001, 0.1925], ["O", "4e", 0, 0, 0.1793], ["O", "4f", 0, 0.5, 0.138], ["O", "4g", 0.2107, 1, 0], ["O", "8i", 0.2219, 0.4997, 0.3426], ["O", "8i", 0.2499, 0.75, 0.1547], ["Cl", "4h", 0.0749, 0.2317, 0.5]], "relaxed_in": "r²SCAN", "before_relaxation": {"source": "a calculated one from the Open Quantum Materials Database", "space_group": "Pbam", "cell": {"a": 7.795, "b": 7.815, "c": 11.809}, "sites": [["La", "4g", 0, 0.2378, 0], ["Cu", "4h", 0.2354, 0.4935, 0.5], ["Nb", "8i", 0.2475, 0.5, 0.1923], ["O", "4e", 0, 0, 0.1797], ["O", "4f", 0, 0.5, 0.1356], ["O", "4g", 0.2058, 0.9997, 0], ["O", "8i", 0.2231, 0.4995, 0.3441], ["O", "8i", 0.2497, 0.75, 0.1533], ["Cl", "4h", 0.0759, 0.2332, 0.5]]}}, "values": {"formation_energy_eV_per_atom": -2.686, "energy_above_hull_meV_per_atom": 30, "cohesive_energy_eV_per_atom": 6.18, "band_gap_eV": 1.08, "gap_is_direct": true, "least_direct_gap_eV": 1.08, "density_g_per_cm3": 5.02, "volume_Å3_per_atom": 14.78, "magnetic_order": "antiferromagnetic", "kind_of_order_is_decided_in_this_method": true, "net_moment_μB_per_formula_unit": 0.0, "dimensions_of_bonding": 3, "is_polar": false, "nearest_neighbours_Å": {"Nb–O": 1.77, "Cu–O": 1.85, "Cu–Cl": 2.38, "La–O": 2.48}, "neighbours": {"La": "12 O at 2.48 to 3.02 Å [LaO₁₂ cuboctahedron]", "Cu": "2 O at 1.85 Å (175° apart) and 4 Cl (2 at 2.38, 1 at 3.19 and 1 at 3.20 Å) [CuO₂Cl₂ square]", "Nb": "6 O (5 at 1.77 to 2.03 and 1 at 2.28 Å) [NbO₆ octahedron, uneven bonds, angles 77 to 103°]", "O1 and O5": "2 Nb at 1.96 to 1.99 Å (154 to 171° apart) and 2 La at 2.66 to 2.81 Å", "O2": "2 Nb at 2.03 Å (143° apart) and 2 La at 2.59 Å", "O3": "2 Nb at 2.28 Å and 4 La (2 at 2.48 and 2 at 3.02 Å)", "O4": "1 Nb at 1.77 Å and 1 Cu at 1.85 Å (Nb–O–Cu 171°)", "Cl": "4 Cu (2 at 2.38, 1 at 3.19 and 1 at 3.20 Å, the nearest two 110° apart)"}, "shortest_distances_of_other_pairs_Å": {"La–Nb": 3.52, "Cu–Cu": 3.59, "Cu–Nb": 3.61, "La–La": 3.73, "Nb–Nb": 3.85}, "lowest_mixture_of_other_formulas": [{"formula": "LaNb3O9", "space_group": "P2_1/m", "share_of_atoms": 0.542, "formation_energy_eV_per_atom": -3.14, "structure_is_from": "Alexandria"}, {"formula": "LaNbO4", "space_group": "C2/c", "share_of_atoms": 0.25, "formation_energy_eV_per_atom": -3.424, "structure_is_from": "the Materials Project"}, {"formula": "CuCl2", "space_group": "C2/m", "share_of_atoms": 0.125, "formation_energy_eV_per_atom": -0.755, "structure_is_from": "the Materials Project"}, {"formula": "CuO", "space_group": "C2/c", "share_of_atoms": 0.083, "formation_energy_eV_per_atom": -0.771, "structure_is_from": "the Materials Project"}], "energy_above_that_mixture_meV_per_atom": 30}, "notes_on_the_results": {"notes": ["Through its 12 O, La shares faces with 4 La and 8 Nb, and corners with 4 La. Through its 2 O and 4 Cl, Cu shares edges with 4 Cu, and corners with 4 Cu (Cu–Cl–Cu 154 to 171°) and 2 Nb. Through its 6 O, Nb shares faces with 4 La, and corners with 1 Cu and 5 Nb (Nb–O–Nb 143 to 171°).", "The formation energy is relative to double hcp La, fcc Cu, bcc Nb, O₂ molecules and Cl₂ molecules.", "Another structure of this formula, one from the Materials Project in space group Pmm2, lies 13 meV per atom above the crystal.", "Another structure of this formula, one from the Materials Project in space group P4/mmm, lies 17 meV per atom above the crystal.", "Without a U, the gap in r²SCAN of a compound with moments on an open d shell can be several times too narrow."]}, "run_times": {"relaxation_and_ground_state": ["The learned potential PET-MAD, first guess at the structure, which DFT may not use (48 atoms): 11 s on 4 vCPUs (Intel Xeon).", "r²SCAN single point, 19 runs: from 13 s (48 atoms, 18 k-points, spin-polarised) to 72 s (96 atoms, 32 k-points, spin-polarised) on 16 vCPUs (AMD EPYC), summing to 13 min.", "r²SCAN relaxation (48 atoms, 24 k-points, spin-polarised, 6 steps): 52 s on 16 vCPUs (AMD EPYC).", "r²SCAN single point with band energies, 3 runs (96 atoms, 32 k-points, spin-polarised): from 93 s (bands at 7 k-points) to 3.2 min (bands at 33 k-points) on 16 vCPUs (AMD EPYC), summing to 6.6 min.", "Together these used 5.4 vCPU-hours."]}}